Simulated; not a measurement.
{"formula": "YbMg2", "space_group": "P6_3/mmc", "property": "electric field gradients and quadrupole couplings", "method": {"name": "r²SCAN", "program": "dft", "known_error": "In our tests on 74 crystals, 83 quadrupole couplings of various elements lay typically 10% from the measured ones, and within 25% four times in five, though small ones can be far off."}, "notes": ["The gradients are for atoms at rest. Vzz is the tensor's principal value of largest size. A coupling is the size of eQVzz/h, for the isotope's tabulated quadrupole moment Q (Stone, IAEA, INDC(NDS)-0833, 2021). A site's number counts its element's sites in the structure's order.", "Spin–orbit coupling is left out, which can move the gradients at and beside Yb. In our tests it moved some heavy elements' by next to nothing, and Bi's in Bi₂Se₃ by over half.", "The remaining notes are on the crystal's structure and ground state.", "r²SCAN binds trivalent Yb too weakly, by about 0.6 eV for each Yb atom beyond its usual error, and divalent YbCl₂ by 0.4, in our tests against measurement. It also puts Yb's filled 4f levels too high, which narrows the gap of a compound of divalent Yb or closes it."], "caution": "Some of these results are doubtful; see the notes after them.", "structure": {"cell": {"a": 6.123, "c": 9.913}, "sites": [["Yb", "4f", "1/3", "2/3", 0.0617], ["Mg", "2a", 0, 0, 0], ["Mg", "6h", 0.8308, 0.6616, 0.25]], "relaxed_in": "r²SCAN", "starting_structure": "a measured one from the Crystallography Open Database"}, "values": {"sites": {"Yb": {"Vzz_1e21_V_per_m2": null}, "Mg1": {"Vzz_1e21_V_per_m2": -0.17, "asymmetry": 0.0, "Vzz_axis": "along c", "isotope": "25Mg", "quadrupole_coupling_size_MHz": 0.842, "highest_NQR_line_MHz": 0.253}, "Mg2": {"Vzz_1e21_V_per_m2": 0.12, "asymmetry": 0.02, "Vzz_axis": "at right angles to c", "isotope": "25Mg", "quadrupole_coupling_size_MHz": 0.591, "highest_NQR_line_MHz": 0.177}}}, "ground_state": {"method": "r²SCAN", "program": "dft", "energy_above_hull_meV_per_atom": 0, "magnetic_order": "none"}, "notes_on_the_results": {"notes": ["In 10²¹ V/m², Vzz comes out as +1.77 (asymmetry 0.00) at Yb. That isn't given as a value, since the f shell may be partly filled, and this calculation can't be relied on for which of its orbitals are filled.", "At Mg1, a coarser mesh of k-points changes the gradient by 18%.", "At Mg2, a coarser mesh of k-points changes the gradient by 21%.", "The remaining notes are on the crystal's structure and ground state.", "Its volume ends 5% smaller than in the measured structure from which it began, which is beyond the usual error.", "Spin–orbit coupling takes the ground state's density of states at the Fermi level from 0.93 to 1.98 per eV per atom. So large a change may come from a sharp peak, and is then unreliable."]}, "run_times": {"this_property": ["r²SCAN single point with electric field gradients (12 atoms, 847 k-points): 27 s on 16 vCPUs (AMD EPYC).", "r²SCAN single point with electric field gradients (12 atoms, 320 k-points): 26 s on 4 vCPUs (AMD EPYC).", "Together these used 8.9 vCPU-minutes."]}}